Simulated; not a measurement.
{"formula": "Pt9Sn2Ge", "space_group": "P4/mmm", "property": "orbital make-up of the electronic states", "method": {"name": "r²SCAN, with Löwdin's projections of the states", "program": "our DFT code", "known_error": "In our tests on 61 crystals, our DFT code and VASP agreed within 0.05 eV on a centre and 1 point on a share nine times in ten, but another choice of orbitals often changes a share by 10 to 60% of itself, and typically moves a centre by 0.1 eV, or by 0.3 for an early metal's d and 0.7 for a metal's p."}, "notes": ["Our DFT code projects the states on free atoms' orbitals, made orthogonal by Löwdin's method, and our own script averages over energy, so counts and shares are approximate.", "A shell's centre is the mean energy of the middle 80% of its filled states, over all its element's atoms, and its marks are the means around their 10% and 90% points. Its count includes its share of the bonds, so a formally empty shell has one too.", "Energies are from the Fermi level, and states are counted down to −12 eV, or −17 for Sn 5s, Sn 5p, Ge 4s and Ge 4p. A shell may have gaps between its marks, so its centre is a mean and needn't be a level. Weight in a distant band can pull a mark far out, and the centre too.", "Densities of states are of both spins, and are converged to about 5%, except beside narrow peaks and in dips. Those at the Fermi level are averaged over about 0.1 eV, so beside a steep edge they take in its tail.", "The rest of the states lies in shells that aren't named, such as most elements' outer s, or in no orbital, as between the atoms. Most metals' empty p shells aren't projected on, so their neighbours' counts and shares take in part of that weight.", "These states are calculated without spin–orbit coupling, which would split Pt 5d and Sn 5p."], "structure": {"cell": {"a": 4, "c": 11.957}, "sites": [["Pt", "1a", 0, 0, 0], ["Pt", "2e", 0, 0.5, 0.5], ["Pt", "2g", 0, 0, 0.3302], ["Pt", "4i", 0, 0.5, 0.1603], ["Sn", "2h", 0.5, 0.5, 0.3307], ["Ge", "1c", 0.5, 0.5, 0]], "relaxed_in": "r²SCAN", "starting_structure": "a calculated one from the Alexandria database"}, "values": {"filled_shells": {"Pt 5d": {"electrons_per_atom": 9.0, "centre_eV": -3.61, "lower_mark_eV": -6.2, "upper_mark_eV": -1.3}, "Sn 5s": {"electrons_per_atom": 1.4, "centre_eV": -8.45, "lower_mark_eV": -10.9, "upper_mark_eV": -1.4}, "Sn 5p": {"electrons_per_atom": 2.5, "centre_eV": -5.63, "lower_mark_eV": -8.0, "upper_mark_eV": -2.6}, "Ge 4s": {"electrons_per_atom": 1.6, "centre_eV": -9.28, "lower_mark_eV": -11.7, "upper_mark_eV": -1.7}, "Ge 4p": {"electrons_per_atom": 2.5, "centre_eV": -5.69, "lower_mark_eV": -7.8, "upper_mark_eV": -2.6}}, "states_at_the_fermi_level_per_eV_per_atom": 0.32, "mean_states_per_eV_per_atom_in_ranges_from_the_fermi_level": {"−1.5 to 0 eV": 0.57, "−0.3 to 0 eV": 0.4, "0 to 0.3 eV": 0.21, "0 to 1.5 eV": 0.49}, "shares_at_the_fermi_level_percent": {"Pt 5d": 93, "Sn 5p": 4, "Ge 4p": 2, "the rest": 1}, "states_at_the_fermi_level_per_eV_per_atom_of_its_element": {"Pt 5d": 0.39, "Sn 5s": 0.001, "Sn 5p": 0.07, "Ge 4s": 0.001, "Ge 4p": 0.085}}, "ground_state": {"method": "r²SCAN", "program": "our DFT code", "energy_above_hull_meV_per_atom": 48, "magnetic_order": "none"}, "notes_on_the_results": {"notes": ["Within 1.5 eV of the Fermi level the density of states, per eV and atom and averaged over about 0.1 eV, is highest (1.23) at the lower end of that range. Within 1.5 eV of the Fermi level it is lowest (0.17) at +0.20 eV.", "The remaining notes are on the crystal's structure and ground state.", "Spin–orbit coupling takes the ground state's density of states at the Fermi level from 0.32 to 0.39 per eV per atom."]}, "run_times": {"this_property": ["Our DFT code, r²SCAN single point with density of states (12 atoms, 243 k-points, 1,536-point k-mesh for the density of states): 19 s on 16 vCPUs (AMD EPYC)."]}}